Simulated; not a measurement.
{"formula": "MgNiCo3O8", "space_group": "R-3m", "property": "band gap and magnetic moments under pressure", "method": {"name": "r²SCAN+U (U = 2.4 eV on Ni and 2.3 eV on Co), from cells of slightly less and more volume with the shape and atoms relaxed, at 0 K", "program": "dft", "known_error": "In our tests of r²SCAN on nine mostly stiff crystals without moments, the gap's dE/d ln V was on average 1.0 eV from the measured one and its dE/dP 7 meV per GPa, though a soft crystal's error per GPa can be many times that, and those tests say nothing of a magnet's slopes."}, "notes": ["The remaining notes are on the crystal's structure and ground state.", "In our tests on oxides, the gap in r²SCAN with a U missed measured ones by 0.5 eV on average, and was about as often too wide as too narrow.", "r²SCAN+U can choose the wrong magnetic order, or give one to a crystal that really has none."], "caution": "The crystal's structure or ground state is in some doubt; see the notes after the results.", "structure": {"cell": {"a": 5.692, "c": 14.594}, "sites": [["Mg", "3a", 0, 0, 0], ["Ni", "3b", 0, 0, 0.5], ["Co", "9d", 0.5, 0, 0.5], ["O", "6c", 0, 0, 0.2326], ["O", "18h", 0.1538, 0.8462, 0.0988]], "relaxed_in": "r²SCAN+U (U = 2.4 eV on Ni and 2.3 eV on Co)", "starting_structure": "a calculated one from the Materials Project"}, "values": {"gap_slope_with_pressure_meV_per_GPa": -35.6, "gap_slope_with_log_volume_eV": 3.57, "least_direct_gap_slope_with_log_volume_eV": 3.42, "log_moment_slope_with_log_volume": 0.8, "hydrostatic_bulk_modulus_GPa": 100}, "ground_state": {"method": "r²SCAN+U", "program": "dft", "energy_above_hull_meV_per_atom": 107, "band_gap_eV": 1.12, "magnetic_order": "ferrimagnetic", "kind_of_order_is_decided_in_this_method": false}, "notes_on_the_results": {"notes": ["With 2% less and more volume (steps of 0.02 in ln V), and the shape and atoms relaxed, in the same magnetic order, the pressure changes by +2.09 and −1.92 GPa, which is a bulk modulus of 100 GPa. Each 1% of volume changes a by 0.19% and c by 0.63%.", "The r²SCAN+U gap changes by −74 meV when squeezed and by +69 meV when stretched, so dE/d ln V is 3.57 eV and dE/dP is −35.6 meV per GPa.", "The least direct gap changes by −71 meV when squeezed and by +66 meV when stretched, so its dE/d ln V is 3.42 eV and its dE/dP is −34.1 meV per GPa.", "The integral of the spin density's size, which is 0.46 μB per atom, changes by −1.61% when squeezed and by +1.58% when stretched, so d ln m/d ln V is 0.80. The net moment doesn't change.", "The remaining notes are on the crystal's structure and ground state.", "Another structure of this formula, one from the Materials Project in space group R3m, lies 28 meV per atom below the crystal.", "The magnetic order is undecided, since the lowest states are too close to rank with confidence."]}, "run_times": {"this_property": ["r²SCAN+U relaxation in a fixed cell, 5 runs (13 atoms, 7×7×7 k-mesh, spin-polarised): from 12 s (1 step) to 21 s (3 steps) on 16 vCPUs (AMD EPYC), summing to 83 s.", "r²SCAN+U single point with band energies, 3 runs (13 atoms, 7×7×7 k-mesh, bands at 38 k-points, spin-polarised): 8 to 12 s each on 16 vCPUs (AMD EPYC), summing to 32 s.", "Together these used 31 vCPU-minutes."]}}